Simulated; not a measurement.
{"formula": "Ba3InAs3", "space_group": "Pnma", "property": "large polarons", "method": {"name": "r²SCAN+rVV10, by Fröhlich's model and Feynman's solution of it, from the band masses, the Born charges and the vibrations at Γ, with the response to a field in r²SCAN", "program": "dft", "known_error": "In our tests on six simple semiconductors and halides, the electrons' coupling lay within 20% of the value that follows from measurements in five (listed by Devreese, arXiv:cond-mat/0004497) and was half of it in CuCl (whose measured phonon we took from memory), and holes, edges of d or f bands and compounds of Pb, Bi or Po weren't tested."}, "notes": ["Spin–orbit coupling is left out. Where an edge is made of the levels of In or As, other than s levels, it can change that carrier's mass severalfold, and the other values change with the mass.", "Masses are in electron masses, at the polar phonons' energy from each band edge, and α is the Fröhlich coupling. The model leaves out short-range forces, which can trap a carrier whatever its α."], "caution": "Some of these results are doubtful; see the notes after them.", "structure": {"cell": {"a": 13.985, "b": 4.617, "c": 14.43}, "sites": [["Ba", "4c", 0.0805, 0.25, 0.108], ["Ba", "4c", 0.2773, 0.25, 0.3001], ["Ba", "4c", 0.3641, 0.25, 0.0012], ["In", "4c", 0.0548, 0.25, 0.7031], ["As", "4c", 0.042, 0.25, 0.3507], ["As", "4c", 0.087, 0.25, 0.8853], ["As", "4c", 0.2336, 0.25, 0.628]], "relaxed_in": "r²SCAN+rVV10", "starting_structure": "a measured one from the Crystallography Open Database"}, "values": {"electron_frohlich_coupling": 1.05, "electron_polaron_binding_meV": 21, "electron_polaron_mass_m_e": 0.52, "hole_frohlich_coupling": 1.08, "hole_polaron_binding_meV": 21, "hole_polaron_mass_m_e": 0.55, "mean_longitudinal_polar_phonon_meV": 20}, "ground_state": {"method": "r²SCAN+rVV10", "program": "dft", "energy_above_hull_meV_per_atom": 0, "magnetic_order": "none"}, "notes_on_the_results": {"notes": ["ε∞ is 9.28 and ε₀ is 17.8, and 1/ε∞ − 1/ε₀, as a mean over directions, is 0.0517. The longitudinal polar modes that screen most lie between 13 and 25 meV.", "Electrons, at Γ: the conductivity mass is 0.41, and α uses ⟨√m⟩² = 0.55. Summed over the polar modes, α is 1.05, and with a mean phonon of 19 meV the length √(ħ/2mω) is 19.0 Å. The polaron is bound by 20.6 meV, and its mass is 0.52. With the band's anisotropy, the coupling is taken to add to the polaron's mass as α = 1.37 would in a round band. By direction and band, the masses run from about 0.17 to 1.4 or more, so one mass stands for them only roughly.", "Holes, at Γ: the conductivity mass is 0.41, and α uses ⟨√m⟩² = 0.57. Summed over the polar modes, α is 1.08, and with a mean phonon of 19 meV the length √(ħ/2mω) is 18.5 Å. The polaron is bound by 21.1 meV, and its mass is 0.55. With the band's anisotropy, the coupling is taken to add to the polaron's mass as α = 1.61 would in a round band. By direction and band, the masses run from about 0.13 to 1.8 or more, so one mass stands for them only roughly.", "With so narrow a calculated gap, ε∞ and a light band's mass can be far off, and the polarons' values with them.", "The remaining notes are on the crystal's structure and ground state.", "An estimate puts this formula's other structure higher. It rests on a stored DFT result in the DFT code's r²SCAN, shifted by a fit to the scale of the DFT code's r²SCAN+rVV10. Only the shift depends on a structure that a learned potential relaxed.", "At its size, the gap in r²SCAN+rVV10 is typically 20 to 40% too narrow, by our tests, and can be under half the real one."]}, "run_times": {"this_property": ["r²SCAN+rVV10 finite-difference Γ-point phonons with their ground state (28 atoms, 40 k-points): 4.4 min on 16 vCPUs (AMD EPYC 9R45).", "r²SCAN DFPT permittivity and Born charges with their ground state (28 atoms, 40 k-points, further k-points of its own for the field's response): 11 s on one H100 GPU.", "r²SCAN+rVV10 single point with band energies (28 atoms, 32 k-points, bands at 56 k-points): 55 s on 16 vCPUs (Intel Xeon).", "Together these used 85 vCPU-minutes and 11 s of an H100."]}}